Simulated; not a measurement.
{"formula": "La2MgAg3Al4", "space_group": "P-4m2", "property": "Bader charges", "method": {"name": "r²SCAN, with Bader's analysis of the density", "program": "our DFT code", "known_error": "In our tests on over 100 crystals, our DFT code's and VASP's mean charges of an element differed by 0.01 e in the median, and by about 0.3 e at most, in perchlorates, where our DFT code's match a calculation with all the electrons."}, "notes": ["Sites are numbered by element in the order of the structure's list, and are given only where an element's atoms differ by 0.05 e or more.", "A Bader charge is not an oxidation state: in a salt it's usually smaller, and in an alloy it also counts how the atoms share the space.", "Our own script averages the atoms' charges, and gives any maximum of the density on a bond between two like atoms of a non-metal or metalloid to those atoms.", "Electrons between the atoms, as in an electride, count as an atom's unless the density has a maximum there."], "values": {"mean_charges_e": {"La": 1.48, "Mg": 1.42, "Ag": -1.91, "Al": 0.34}, "charges_of_unlike_sites_e": {"Ag1": -1.48, "Ag2": -2.13, "Al1": 0.99, "Al2": 1.0, "Al3": -0.31}, "mean_basin_volumes_Å3": {"La": 24.0, "Mg": 7.5, "Ag": 30.2, "Al": 18.3}}, "structure": {"cell": {"a": 4.431, "c": 11.16}, "sites": [["La", "2g", 0, 0.5, 0.2565], ["Mg", "1a", 0, 0, 0], ["Ag", "1b", 0.5, 0.5, 0], ["Ag", "2g", 0, 0.5, 0.6259], ["Al", "1c", 0.5, 0.5, 0.5], ["Al", "1d", 0, 0, 0.5], ["Al", "2g", 0, 0.5, 0.8546]], "relaxed_in": "r²SCAN", "starting_structure": "a calculated one from the Alexandria database"}, "ground_state": {"method": "r²SCAN", "program": "our DFT code", "energy_above_hull_meV_per_atom": 58, "magnetic_order": "none"}, "run_times": {"this_property": ["Our DFT code, r²SCAN single point with Bader charges (10 atoms, 384 k-points): 40 s on 4 vCPUs (AMD EPYC)."]}}